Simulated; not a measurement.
{"formula": "CuWO4", "space_group": "P2/c", "property": "relaxed structure and formation energy", "method": {"name": "r²SCAN", "program": "dft", "known_error": "On oxides and halides in our tests, it missed measured formation enthalpies by 0.07 eV per atom and volumes by 1% on average. Its competing phases and elements may have used one too. Put on one zero, their energies agreed within 0.13 meV per atom in nine of ten, but about one magnetic run in fifty ended in another state."}, "notes": ["A learned potential took the relaxation's first steps, and DFT finished it. No distortion of lower symmetry was looked for, except any that an order of spins or orbitals brings, so the crystal may be unstable against one.", "The values with spin–orbit coupling rest on a further run, with no atom moved and the spins started along c. All the others leave it out.", "The hull is built from a list of measured and predicted phases of these elements, in the same method. Most of those were relaxed by a learned potential and then loosely by DFT, which in a few left the potential's cell as it was.", "In our tests the cohesive energies of 22 transition metals missed by 0.4 eV per atom on average, and a compound carries its elements' errors in proportion.", "A label such as O1 counts that element's sites, in the structure's order.", "The formation energy is relative to fcc Cu, bcc W and O₂ molecules.", "The relaxed crystal is itself among the listed phases, one from the Materials Project.", "Its gap is called direct or indirect in the zone of the magnetic cell, which is twice as large as the crystal's primitive cell and folds its bands.", "r²SCAN can choose the wrong magnetic order, or give one to a crystal that really has none."], "caution": "Some of these results are doubtful; see the notes after them.", "structure": {"cell": {"a": 4.684, "b": 5.508, "c": 5.075, "beta": 95.3}, "sites": [["Cu", "2e", 0, 0.1641, 0.25], ["W", "2f", 0.5, 0.6853, 0.25], ["O", "4g", 0.2495, 0.1089, 0.8691], ["O", "4g", 0.2804, 0.3924, 0.4205]], "relaxed_in": "r²SCAN", "before_relaxation": {"source": "a calculated one from the Materials Project", "space_group": "P2/c", "cell": {"a": 4.713, "b": 5.579, "c": 5.166, "beta": 93.62}, "sites": [["Cu", "2e", 0, 0.1638, 0.25], ["W", "2f", 0.5, 0.6824, 0.25], ["O", "4g", 0.2461, 0.1083, 0.8793], ["O", "4g", 0.2788, 0.3939, 0.4233]]}}, "values": {"formation_energy_eV_per_atom": -1.783, "energy_above_hull_meV_per_atom": 16, "cohesive_energy_eV_per_atom": 5.65, "band_gap_eV": 0.97, "gap_is_direct": false, "least_direct_gap_eV": 1.04, "density_g_per_cm3": 7.93, "volume_Å3_per_atom": 10.86, "magnetic_order": "antiferromagnetic", "kind_of_order_is_decided_in_this_method": true, "net_moment_μB_per_formula_unit": 0.0, "formation_energy_with_spin_orbit_eV_per_atom": -1.774, "band_gap_with_spin_orbit_eV": 0.96, "dimensions_of_bonding": 3, "is_polar": false, "nearest_neighbours_Å": {"W–O": 1.78, "Cu–O": 1.96}, "neighbours": {"Cu": "6 O (4 at 1.96 and 2 at 2.37 Å) [CuO₆ octahedron, uneven bonds, angles 80 to 100°]", "W": "6 O (2 at 1.78, 2 at 1.93 and 2 at 2.14 Å) [WO₆ octahedron, uneven bonds, angles 74 to 101°]", "O1": "1 W at 1.78 Å and 2 Cu at 1.96 and 2.37 Å", "O2": "2 W at 1.93 and 2.14 Å and 1 Cu at 1.96 Å"}, "shortest_distances_of_other_pairs_Å": {"Cu–Cu": 3.12, "W–W": 3.26, "Cu–W": 3.39}, "lowest_mixture_of_other_formulas": [{"formula": "WO3", "space_group": "Pbcn", "share_of_atoms": 0.667, "formation_energy_eV_per_atom": -2.313, "structure_is_from": "the Materials Project"}, {"formula": "CuO", "space_group": "C2/c", "share_of_atoms": 0.333, "formation_energy_eV_per_atom": -0.771, "structure_is_from": "the Materials Project"}], "energy_above_that_mixture_meV_per_atom": 16}, "measured": ["Measured on CuWO4 (triclinic, wolframite-related, P-1): band gap 2.3 eV (300 K, optical absorption).", "Measured on CuWO4 (phase not stated): band gap 2.3 eV (approximate, n-type).", "Measured on CuWO4 (P-1): density 7.5 g/cm³ (298 K).", "Measured on CuWO4 (P-1): formation enthalpy -1105 kJ/mol (298 K).", "Measured on CuWO4 (P-1): volume 11.10 Å³/atom (diffraction).", "Measured on CuWO4 (P-1): volume 11.02 Å³/atom (diffraction)."], "notes_on_the_results": {"notes": ["Through its 6 O, Cu shares edges with 2 Cu, and corners with 8 W. Through its 6 O, W shares edges with 2 W, and corners with 8 Cu.", "Another structure of this formula, a measured one (COD 2101692) in space group P-1, lies 11 meV per atom below the crystal. That structure has a formation energy of −1.794 eV per atom and 11.2 Å³ per atom, and is listed with 12 atoms in its primitive cell. On its own mesh of k-points, that structure's gap is 1.2 eV in r²SCAN (a full calculation may find another magnetic order, and a gap that differs by about 1 eV).", "Without a U, the gap in r²SCAN of a compound with moments on an open d shell can be several times too narrow."]}, "run_times": {"relaxation_and_ground_state": ["r²SCAN single point, 6 runs (12 atoms): from 9 s (144 k-points, light settings) to 19 s (144 k-points, spin-polarised, light settings) on 4 vCPUs (AMD EPYC), summing to 86 s.", "r²SCAN single point, 14 runs (spin-polarised): from 9 s to 15 s (both of those: 24 atoms, 72 k-points, light settings) on 16 vCPUs, summing to 2.7 min.", "r²SCAN relaxation, 2 runs (144 k-points, spin-polarised): 13 s (12 atoms, 8 steps) and 28 s (24 atoms, 6 steps) on 16 vCPUs (AMD EPYC).", "r²SCAN single point with band energies, 4 runs (24 atoms, spin-polarised): from 11 s (48 k-points, bands at 18 k-points) to 38 s (144 k-points, bands at 184 k-points) on 16 vCPUs (AMD EPYC), summing to 85 s.", "r²SCAN+SOC single point with band energies (24 atoms, 48 k-points, bands at 18 k-points): 2.3 min on 16 vCPUs (AMD EPYC).", "Together these used 2.0 vCPU-hours."]}}